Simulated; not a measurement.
{"property": "core-level binding energies and their shifts (XPS)", "surface": "bare bixbyite In₂O₃(111)", "species": "AcOH (acetic acid), after a reaction on the surface. It is split into C2H3O2 (bonded to the surface's In) and H (bonded to the surface's O). Within the adsorbate 1 O–H bond opened.", "structure_from": "r²SCAN+rVV10 in our DFT code relaxed it, after a search with a learned potential. That search was for the whole adsorbate and met this product on the way, so other products may lie lower, and the barrier to it wasn't calculated. In that functional it lies at -2.74 eV from the clean slab and the free adsorbate.", "series": ["Core levels of the products of the adsorption of AcOH on bare oxides, changing the oxide", "Core levels of the products of the adsorption of AcOH on bixbyite In₂O₃(111), changing how the surface is ended"], "slab": "The slab was cut from the bulk crystal, with 3 trilayers, of which the lowest is held. Its back is bare and relaxed. Here its cell has 74 O, 48 In, 2 C and 4 H in all, on 1.78 nm², which makes 0.56 of the added species per nm².", "definition": "A binding energy is the energy that takes one electron out of that atom's core shell, with the other electrons relaxed and the nuclei held, as in the main line of an X-ray photoelectron spectrum (XPS). It counts from the clean face's vacuum level, with the substrate's own lines held where they are on the clean face, as spectra are aligned in practice. A measured spectrum counts from the sample's Fermi level, and so lies several eV lower, so it's the distances between the lines here, the substrate's included, that compare with one. A shift is this line less the other, so that a positive one is a higher binding energy. Its initial-state part is the change in the depth of the shell's Kohn–Sham level without a hole, and its final-state part is the rest, which is negative where the hole is better screened. Satellites, multiplets and vibrations are left out.", "method": "Plane-wave PAW DFT in VASP 6.6.1, in r²SCAN, HSE06 and PBEsol, all on that one structure, with a cutoff of 450 eV, real-space projectors, Gaussian smearing of 0.05 eV, the Γ point, and the Coulomb kernel cut off across the vacuum. The PAW files are O, In_d, C and H. Each energy is the difference of two self-consistent total energies, with and without the hole (ΔSCF). The hole is spherical and has no spin, and the rest of the core is frozen. The runs have no spin. The electron leaves the slab. Our own classical correction turns the thin slab, with a hole in every cell, into a thick solid with one hole. It treats the hole as a charge in a layered dielectric (after Komsa and Pasquarello, Phys. Rev. Lett. 110, 095505, 2013), whose permittivity is the slab's own answer to a field in r²SCAN. With a hole the bands' fillings are held, with few or no empty bands, so VASP's warnings of too few bands and of their order are expected. The energy is minimised until a step gains under 3 meV, or for at most 16 steps (twice, if those still gain over 30), in PBEsol from the ground state's orbitals, and then in each other functional from the last one's. That aims at the state which grows out of the ground state, though where the hole pulls an empty level down, electrons can drift into it. Charges are Bader's, from critic2, and count the hole's own. They're only a rough guide to a shift, since a hole makes its atom's basin swell, and the border between two atoms of one element moves easily. So a species' gain of Bader electrons overstates what the hole draws from the slab, most of all where its atom is bonded to the surface. A bond here is a distance within about 0.4 Å of the sum of two covalent radii.", "scale": "The calculation gives only differences, so each functional is made to match one measured line of each element, which no shift depends on: O 1s at 539.9 eV in H2O gas (as given by Ozaki et al., 2016); C 1s at 290.84 eV in CH4 gas (as given by Wang and Chong, 2025); In 3d5/2 at 443.9 eV from the Fermi level in indium (as given by the X-Ray Data Booklet), with HSE06 made to match r²SCAN on InMe3 gas instead. ", "known_errors": "Our lab check was on OH, water and small molecules on oxides, half of them on TiO₂. r²SCAN missed 14 measured shifts between two lines of one element in one sample by 0.30 eV on average, or 11% of their mean size (HSE06 by 0.31 eV and PBEsol by 0.29 eV), and by 1.1 at most, and had the right sign in 14 of the 14 of 0.2 eV or more. It missed 4 distances between lines of unlike elements by 0.34 eV on average, or 0.16% (HSE06 by 0.26 eV and PBEsol by 0.53 eV), and by 0.5 at most. That met our own marks. The scale of In is set in a metallic crystal, and carries over to other materials less well. On such scales r²SCAN's binding energies of gases were off from measurements by -0.1 to +0.1 eV for Sn, -1.2 to -0.3 eV for Ti, -1.1 to -0.3 eV for Cr, +0.3 to +0.4 eV for Fe and +0.2 to +0.9 eV for Co (at most 0.3%), and no other element was tested. A distance between such a line and another element's has that error too, and shifts between like compounds should be surer. On the molecules by which we chose the PAW files, r²SCAN's shifts differed on average from those of all-electron PySCF, whose whole core relaxes, by 0.03 eV for O (2%; 8 molecules; 0.05 eV in the final-state part alone), 0.05 eV for C (1%; 10 molecules; 0.03 eV in the final-state part alone) and 0.04 eV for In (2%; 3 molecules; 0.08 eV in the final-state part alone). In tests on a few insulators and semiconductors, a line moved by 0.03 eV on average and 0.16 at most with the holes twice as far apart, at the same coverage (21 holes, in PBEsol); by 0.03 eV on average and 0.10 at most with a thicker slab (9 holes, in PBEsol); by 0.01 eV on average and 0.08 at most with a finer k-mesh (15 holes, in PBEsol); by 0.03 eV on average and 0.13 at most with a cutoff of 600 eV and exact projectors (9 holes, in r²SCAN). Between our thin slabs of one compound, the distance of the substrate's own lines from each other varies by up to about 0.4 eV (0.7 in SrTiO₃). No shift of a surface species from a free molecule was checked against measurements, and such a one also has the error of the face's vacuum level. The lines are for this coverage, and include the field of the species in the other cells. In three PBEsol tests outside metals, a quarter of the coverage moved a line by 0.14 to 0.37 eV, or 14 to 27% of the species' change to the vacuum level. A line also depends on its structure: bonds 0.02 Å shorter moved one molecule's Hf 4f by 0.22 eV.", "substrate": {"about": "Its own lines are of a hole on one atom near the clean slab's middle, which is only 4 Å under its outermost atoms, moved by their initial-state shifts to the mean of that element's atoms there.", "binding_energy_eV": {"In 3d5/2": {"r²SCAN": 449.37, "HSE06": 449.38, "PBEsol": 449.3}, "O 1s": {"r²SCAN": 534.94, "HSE06": 534.9, "PBEsol": 535.11}}, "standard_deviation_of_those_atoms'_levels_in_r²SCAN_eV": {"In": 0.1, "O": 0.14}, "electronic_permittivity_in_the_slab's_middle_in_r²SCAN": 4.5, "change_of_the_vacuum_level_from_the_clean_face's_in_r²SCAN_eV": -0.46}, "lines": [{"line": "O 1s", "atom": "O1", "which_is": "O in C2H3O2, bonded to C, and to In of the surface", "atoms_like_it_with_itself": 2, "bond_lengths_ang": {"C": [1.28], "surface In": [2.45]}, "height_over_the_clean_face's_outermost_heavy_atom_ang": 0.5, "binding_energy_eV": {"r²SCAN": 537.06, "HSE06": 537.01, "PBEsol": 537.04}, "shifts": [{"from": "the substrate's own line", "eV": {"r²SCAN": 2.12, "HSE06": 2.11, "PBEsol": 1.94}, "initial-state_part_in_r²SCAN_eV": 0.78, "final-state_part_in_r²SCAN_eV": 1.34}, {"from": "free AcOH's O bonded to C", "eV": {"r²SCAN": -1.13, "HSE06": -1.19, "PBEsol": -1.22}, "initial-state_part_in_r²SCAN_eV": 0.9, "final-state_part_in_r²SCAN_eV": -2.03}], "in_r²SCAN": {"bader_charge_without_and_with_the_hole_e": [-1.29, -0.75], "species'_gain_of_bader_electrons_with_the_hole": 0.2, "range_of_the_like_atoms'_initial-state_shifts_from_this_one_eV": [0.0, 0.14], "correction_for_the_hole's_images_already_included_eV": 1.87}}, {"line": "C 1s", "atom": "C2", "which_is": "C in C2H3O2, bonded to 2 O and C", "atoms_like_it_with_itself": 1, "bond_lengths_ang": {"O": [1.26, 1.28], "C": [1.5]}, "height_over_the_clean_face's_outermost_heavy_atom_ang": 1.3, "doubt": "Its energy was slow to settle, probably as electrons drifted into a level that the hole pulls down. So every functional's value may include some or all of that transfer, and a measured line may be split, or lie higher. ", "binding_energy_eV": {"r²SCAN": 293.91, "HSE06": 294.2, "PBEsol": 293.71}, "shifts": [{"from": "free AcOH's C bonded to 2 O and C", "eV": {"r²SCAN": -1.35, "HSE06": -1.27, "PBEsol": -1.45}, "initial-state_part_in_r²SCAN_eV": 0.68, "final-state_part_in_r²SCAN_eV": -2.03}], "in_r²SCAN": {"bader_charge_without_and_with_the_hole_e": [1.64, 0.44], "species'_gain_of_bader_electrons_with_the_hole": 0.31, "correction_for_the_hole's_images_already_included_eV": 1.88}}, {"line": "C 1s", "atom": "C3", "which_is": "C in C2H3O2, bonded to 3 H and C", "atoms_like_it_with_itself": 1, "bond_lengths_ang": {"H": [1.09, 1.09, 1.09], "C": [1.5]}, "height_over_the_clean_face's_outermost_heavy_atom_ang": 2.7, "binding_energy_eV": {"r²SCAN": 290.74, "HSE06": 290.78, "PBEsol": 290.67}, "shifts": [{"from": "free AcOH's C bonded to 3 H and C", "eV": {"r²SCAN": -0.84, "HSE06": -0.83, "PBEsol": -0.89}, "initial-state_part_in_r²SCAN_eV": 0.38, "final-state_part_in_r²SCAN_eV": -1.22}], "in_r²SCAN": {"bader_charge_without_and_with_the_hole_e": [0.0, -1.09], "species'_gain_of_bader_electrons_with_the_hole": 0.15, "correction_for_the_hole's_images_already_included_eV": 2.12}}, {"line": "In 3d5/2", "atom": "In4", "which_is": "surface In bonded to 5 O, and to O of the species", "atoms_like_it_with_itself": 2, "bond_lengths_ang": {"O": [2.13, 2.13, 2.23, 2.24, 2.25], "species O": [2.21]}, "height_over_the_clean_face's_outermost_heavy_atom_ang": -1.2, "binding_energy_eV": {"r²SCAN": 449.55, "HSE06": 449.56, "PBEsol": 449.47}, "shifts": [{"from": "the substrate's own line", "eV": {"r²SCAN": 0.18, "HSE06": 0.18, "PBEsol": 0.17}, "initial-state_part_in_r²SCAN_eV": 0.03, "final-state_part_in_r²SCAN_eV": 0.15}], "in_r²SCAN": {"bader_charge_without_and_with_the_hole_e": [1.95, 2.38], "range_of_the_like_atoms'_initial-state_shifts_from_this_one_eV": [0.0, 0.15], "correction_for_the_hole's_images_already_included_eV": 1.67}}, {"line": "O 1s", "atom": "O5", "which_is": "surface O bonded to H and 3 In", "atoms_like_it_with_itself": 1, "bond_lengths_ang": {"H": [0.96], "In": [2.29, 2.31, 2.37]}, "height_over_the_clean_face's_outermost_heavy_atom_ang": 0.1, "binding_energy_eV": {"r²SCAN": 537.15, "HSE06": 537.09, "PBEsol": 537.15}, "shifts": [{"from": "the substrate's own line", "eV": {"r²SCAN": 2.21, "HSE06": 2.19, "PBEsol": 2.04}, "initial-state_part_in_r²SCAN_eV": 1.05, "final-state_part_in_r²SCAN_eV": 1.16}], "in_r²SCAN": {"bader_charge_without_and_with_the_hole_e": [-1.31, -0.86], "correction_for_the_hole's_images_already_included_eV": 1.75}}], "agreement_of_the_functionals": {"shifts_whose_sign_they_agree_on": 6, "shifts_whose_sign_they_disagree_on": 0, "their_mean_span": "0.12 eV, or 9% of the shifts' mean size"}, "clean_face's_top_atoms'_binding_energies_in_r²SCAN_eV": ["O bonded to 3 In, 0.0 Å deep: 534.11", "In bonded to 6 O, 0.8 Å deep: 448.85", "In bonded to 6 O, 1.1 Å deep: 449.18", "In bonded to 5 O, 0.9 Å deep: 449.55", "O bonded to 4 In, 1.8 Å deep: 534.76", "O bonded to 3 In, 0.4 Å deep: 534.51", "O bonded to 3 In, 0.5 Å deep: 534.94"], "structure": {"about": "In Å, with z along the outward normal. The atoms with lines are numbered, and the rest of the species and the slab's nearest atoms follow.", "cell_ang": [[14.324, 0.0, 0.0], [-7.162, 12.405, 0.0], [0.0, 0.0, 22.0]], "atoms": ["O1 0.00 0.00 0.00", "C2 -0.24 -1.01 0.75", "C3 -0.74 -0.73 2.14", "In4 0.22 -2.75 -1.73", "O5 3.54 -0.45 -0.41", "O -0.11 -2.20 0.39", "H -0.74 -1.63 2.75", "H -1.77 -0.35 2.05", "H -0.16 0.06 2.60", "H 3.61 -0.54 0.55", "O -1.53 -1.60 -2.09", "O 2.02 -3.71 -1.09", "O 0.06 -2.89 -3.94", "O -0.31 -4.92 -1.89", "O 1.73 -1.21 -2.34", "In 1.85 0.70 -1.44", "In 5.34 0.56 -1.44", "In 3.50 -2.40 -1.75", "In -1.86 0.57 -1.62", "O 0.03 1.31 -2.33", "O 3.62 1.39 -2.53", "O 5.21 -1.33 -2.59", "In 1.84 -5.67 -1.66", "In 1.70 -1.55 -4.50", "O 1.85 2.75 -0.85", "In -1.55 -1.44 -4.35", "In -0.12 -4.95 -4.35", "O 6.98 -0.52 -0.57", "O 5.35 2.50 -0.55", "O -2.03 2.65 -1.02", "O 5.08 -3.56 -0.90"]}, "run_times": ["the ground state of a slab in VASP, in PBEsol and then r²SCAN and then HSE06, with its answer to a field (128 atoms): 4,532 s on 16 vCPUs (AMD EPYC).", "a core hole of a slab in VASP, in PBEsol and then r²SCAN and then HSE06, 5 runs (128 atoms): 1,875 to 3,902 s each on 16 vCPUs (AMD EPYC, Intel Xeon)."]}